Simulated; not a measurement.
{"formula": "Rb2CuBr2Cl2", "space_group": "Cmce", "property": "surface energy and band edges", "of": {"face": "(1 0 0)", "termination": "Br, with Rb at 0.35 Å beneath it as cut"}, "method": {"name": "r²SCAN+rVV10 on a slab, with HSE06 for the band edges that are marked so", "program": "dft", "known_error": "Magnets with a gap are untested, and on ten faces of other crystals ionisation energies were on average 0.8 eV too low in r²SCAN and 0.4 eV off in HSE06, and up to 1.7 and 1.1 too low."}, "notes": ["The slab was started in the crystal's magnetic order, and no other was tried at the face.", "The moments are sizes, for each element's outermost atoms, however deep those lie. Each is within a sphere whose radius is about 0.4 of its atom's shortest bond, so a change in that bond at the face changes the value by that alone.", "The cut breaks 7.9 Rb–Br (3.42 Å) bonds per nm², for the two new faces together.", "The slab's atoms weren't shaken in DFT, so any distortion that orders the orbitals at the face may have been missed. In our tests with a U on six faces whose ions have a choice of orbitals, shaking lowered two surface energies, by 12 and 23%.", "The slab is bare and stoichiometric. A learned potential (PET-OMat) chose its cut and starting positions, from which r²SCAN+rVV10 relaxed it, with its middle held. A reconstruction may have been missed.", "The remaining notes are on the crystal's structure and ground state.", "Without a U, the gap in r²SCAN+rVV10 of a compound with moments on an open d shell can be several times too narrow.", "r²SCAN+rVV10 can choose the wrong magnetic order, or give one to a crystal that really has none."], "caution": "The crystal's structure or ground state is in some doubt; see the notes after the results.", "structure": {"cell": {"a": 16.258, "b": 7.117, "c": 7.117}, "sites": [["Rb", "8d", 0.3657, 0, 0], ["Cu", "4a", 0, 0, 0], ["Br", "8d", 0.1555, 0, 0], ["Cl", "8f", 0, 0.2244, 0.2244]], "relaxed_in": "r²SCAN+rVV10", "starting_structure": "a measured one from the Crystallography Open Database", "slab": {"atoms": 56, "thickness_A": 32.5, "surface_cell": {"a": 7.12, "b": 7.12, "gamma": 90.0}}}, "values": {"surface_energy_J_per_m2": 0.14, "ionisation_energy_eV": 5.34, "electron_affinity_eV": 4.59, "ionisation_energy_hse06_eV": 6.3, "electron_affinity_hse06_eV": 3.93, "gap_at_face_eV": 0.75, "tensile_surface_stress_averaged_over_directions_N_per_m": 0.1, "outer_atoms_move_out_from_slab_middle_A": {"Br": 0.01}, "moment_within_spheres_of_topmost_atoms_μB": {"Cu": 0.55}, "their_moment_within_spheres_in_the_crystal_μB": {"Cu": 0.55}}, "ground_state": {"method": "r²SCAN+rVV10", "program": "dft", "energy_above_hull_meV_per_atom": 0, "magnetic_order": "antiferromagnetic", "kind_of_order_is_decided_in_this_method": false}, "notes_on_the_results": {"notes": ["The remaining notes are on the crystal's structure and ground state.", "The magnetic order is undecided, since the lowest states are too close to rank with confidence.", "The gap depends on the order: in r²SCAN+rVV10 and on the same k-points, another state, with a net moment of 1.0 μB per formula unit, has a gap that is 0.06 eV narrower."]}, "run_times": {"this_property": ["The learned potential PET-OMat, first guess at the structure, which DFT may not use (28 atoms): 9 s on 4 vCPUs (AMD EPYC).", "The learned potential PET-OMat, screening and relaxations of candidate slabs, 4 runs: from 54 s (at most 96 atoms, 1 face) to 4.1 min (at most 200 atoms, 2 faces) on 16 vCPUs, summing to 9.8 min.", "r²SCAN+rVV10 relaxation in a fixed cell, 8 runs (spin-polarised, cell with vacuum): from 55 s (28 atoms, 16 k-points, 4 steps) to 7.5 min (84 atoms, 8 k-points, 4 steps) on 16 vCPUs, summing to 25 min.", "r²SCAN+rVV10 single point, 15 runs (spin-polarised): from 20 s (28 atoms, 9 k-points, cell with vacuum) to 3.9 min (84 atoms, 8 k-points, cell with vacuum) on 16 vCPUs, summing to 17 min.", "r²SCAN+rVV10 single point with band energies, 6 runs (spin-polarised): from 16 s (28 atoms, 8 k-points, bands at 1 k-point) to 8.8 min (84 atoms, 8 k-points, bands at 17 k-points, cell with vacuum) on 16 vCPUs, summing to 22 min.", "HSE06 single point with band energies (28 atoms, 8 k-points, bands at 4 k-points, spin-polarised): 69 s on 32 vCPUs (AMD EPYC).", "HSE06 single point, 4 runs (spin-polarised, cell with vacuum): from 2.9 min (28 atoms, 9 k-points) to 7.0 min (56 atoms, 3 k-points) on 16 vCPUs, summing to 20 min.", "Together these used 26 vCPU-hours.", "These runs were for 4 cuts of its faces together."]}}